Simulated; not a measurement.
{"formula": "KLuW2O8", "space_group": "C2/c", "property": "the optical frequencies, with the atoms that move in each", "method": {"name": "lattice dynamics at Γ, starting from the crystal as relaxed in PBE+D3", "program": "our DFT code", "run_in": "PBE+D3", "as_run": ["Our DFT code calculated the vibrations at Γ by perturbation theory in PBE+D3, for the relaxed crystal."], "in_general": "The harmonic frequencies at the zone centre of the primitive cell are calculated in the ground state's own method and magnetic order, for a metal or an insulator. They leave out the longitudinal shift, anharmonicity and the rest of the zone, so they can't show that a crystal is stable. Against 15 or more crystals' measurements, r²SCAN's and HSE06's highest frequency was typically 2 or 3% off, more if soft. Our DFT code gives the force constants, or VASP the forces on displaced atoms, from which our own scripts take them. The scripts impose the crystal's symmetry and the acoustic sum rule, and find the modes."}, "notes": ["Our DFT code calculated the vibrations at Γ by perturbation theory in PBE+D3, for the relaxed crystal."], "values": {"lowest_optical_vibration_at_Γ_in_cm⁻¹": 59, "highest_vibration_at_Γ_without_the_longitudinal_shift_in_cm⁻¹": 913}, "structure": {"cell": {"a": 10.705, "b": 10.276, "c": 7.521, "beta": 130.97}, "sites": [["K", "4e", 0, 0.2017, 0.25], ["Lu", "4e", 0, 0.7733, 0.25], ["W", "8f", 0.1979, 0.4993, 0.2354], ["O", "8f", 0.0211, 0.3899, 0.9663], ["O", "8f", 0.1264, 0.0864, 0.689], ["O", "8f", 0.1924, 0.4237, 0.4459], ["O", "8f", 0.2186, 0.1572, 0.1196]], "relaxed_in": "PBE+D3", "starting_structure": "a measured one from the Crystallography Open Database"}, "notes_on_the_results": {"notes": ["Optical vibrations at Γ in cm⁻¹, each with the element that has the largest share of its kinetic energy: 59 (56% Lu), 84 (81% W), 94 (51% Lu), 98 (51% W), 100 (42% W), 105 (56% Lu), 107 (51% W), 108 (57% Lu), 111 (83% K), 116 (54% W), 125 (82% K), 126 (50% K), 137 (67% K), 140 (70% W), 151 (49% K), 152 (69% K), 156 (89% O), 161 (80% O), 166 (68% W), 173 (78% O), 181 (45% W), 191 (47% W), 202 (94% O), 213 (45% W), 215 (52% O), 227 (93% O), 227 (89% O), 251 (62% O), 255 (86% O), 274 (79% O), 275 (91% O), 280 (99% O), 287 (97% O), 289 (94% O), 293 (98% O), 307 (90% O), 316 (95% O), 332 (93% O), 335 (95% O), 340 (86% O), 355 (88% O), 359 (94% O), 366 (94% O), 383 (94% O), 392 (88% O), 405 (96% O), 415 (96% O), 420 (99% O), 425 (98% O), 437 (99% O), 449 (88% O), 508 (100% O), 511 (100% O), 581 (92% O), 597 (92% O), 650 (98% O), 656 (98% O), 708 (95% O), 730 (95% O), 741 (93% O), 755 (93% O), 759 (92% O), 760 (92% O), 788 (91% O), 817 (93% O), 856 (99% O), 888 (97% O), 899 (98% O), 913 (97% O). In a polar crystal these are the transverse frequencies.", "Each element's frequency in cm⁻¹, if one of its atoms moved in every primitive cell, all in step, with the other atoms held, as a root mean square over sites and directions: K 131, Lu 134, W 261 and O 507. The root mean square of all the frequencies at Γ, with the three acoustic ones as zero, is 431 cm⁻¹."]}, "run_times": {"this_calculation": ["Our DFT code, PBE+D3 DFPT Γ-point phonons with their ground state (24 atoms, 3×3×3 k-mesh): 4.3 min on 16 vCPUs (AMD EPYC)."]}}